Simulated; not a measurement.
{"formula": "KTiO(AsO4)", "space_group": "Pna2_1", "property": "the electronic and static permittivities, Born charges and optical vibrations at Γ", "method": {"name": "the dielectric response, starting from the crystal as relaxed in r²SCAN+D4", "program": "our DFT code", "run_in": "r²SCAN+D4", "as_run": ["Our DFT code calculated the response to a field by perturbation theory in r²SCAN, and the vibrations at Γ from displacements in r²SCAN+D4, for the relaxed crystal."], "by_quantity": ["birefringence: r²SCAN, of the electrons alone, at long wavelengths; in size", "electronic permittivity: r²SCAN", "refractive index: r²SCAN, of the electrons alone, at long wavelengths"], "in_general": "Perturbation theory gives the electronic permittivity and, except in most magnets, the Born charges. Where it can't take the ground state's functional, another stands in. Harmonic vibrations give the ions' part. Against measurements, r²SCAN's electronic permittivity was typically 5% off (HSE06's 2%), at worst 31% high or 66% low, and the top frequency 3%. Across 120 crystals, r²SCAN's static permittivity was typically 4% off below 20, and 21% above. Our DFT code gives the electrons' response and force constants. A repeat uses VASP. Our own scripts take slopes where runs give only forces or Berry phases, impose symmetry and sum rules, find the modes, and apply Gonze and Lee's formulas."}, "notes": ["Our DFT code calculated the response to a field by perturbation theory in r²SCAN, and the vibrations at Γ from displacements in r²SCAN+D4, for the relaxed crystal."], "structure": {"cell": {"a": 13.098, "b": 6.565, "c": 10.748}, "sites": [["K", "4a", 0.109, 0.1988, 0], ["K", "4a", 0.1241, 0.7787, 0.2553], ["Ti", "4a", 0.1268, 0.5068, 0.5604], ["Ti", "4a", 0.2453, 0.7666, 0.8127], ["As", "4a", 0.0023, 0.3309, 0.3049], ["As", "4a", 0.181, 0.0093, 0.554], ["O", "4a", 0.0052, 0.5372, 0.6702], ["O", "4a", 0.0121, 0.5006, 0.4196], ["O", "4a", 0.0985, 0.8272, 0.8271], ["O", "4a", 0.1067, 0.1813, 0.2876], ["O", "4a", 0.105, 0.2091, 0.5837], ["O", "4a", 0.1072, 0.8083, 0.518], ["O", "4a", 0.2171, 0.5621, 0.6775], ["O", "4a", 0.2196, 0.4567, 0.4274], ["O", "4a", 0.2378, 0.541, 0.9325], ["O", "4a", 0.2411, 0.4687, 0.1764]], "relaxed_in": "r²SCAN+D4", "starting_structure": "a measured one from the Crystallography Open Database"}, "values": {"electronic_permittivity": "3.52 (in r²SCAN)", "static_permittivity": 19.0, "refractive_index": "1.876 (in r²SCAN)", "birefringence": "0.118 (in r²SCAN)", "lowest_optical_vibration_at_Γ_in_cm⁻¹": 40, "highest_vibration_at_Γ_without_the_longitudinal_shift_in_cm⁻¹": 943, "highest_vibration_at_Γ_with_the_longitudinal_shift_in_cm⁻¹": 944}, "notes_on_the_results": {"notes": ["Electronic permittivity ε∞, with the ions held: 3.35 along a, 3.40 along b and 3.80 along c, with a mean of 3.52. Well below the gap and above the vibrations, the mean gives a refractive index of 1.876, and the birefringence is 0.118.", "Born charges in e, as means over directions, with their range over an element's sites: K +1.22 to +1.24, Ti +5.61 to +5.91, As +3.86 to +3.91, O −2.76 to −1.97.", "Static permittivity, with the ions free and the cell held: 13.1 along a, 15.2 along b and 28.6 along c, with a mean of 19.0. Of the 15.4 that the ions add to the mean, 1.53 comes from the vibration at 171 cm⁻¹ (kinetic energy 48% O, 33% Ti and 13% As). The lowest vibration that adds 0.1 or more is at 40 cm⁻¹ (51% O, 22% As and 21% Ti), and adds 0.32. The polar vibrations' mean frequency, weighted by what each adds and taken over inverse squares, is 139 cm⁻¹.", "Optical vibrations at Γ, without the longitudinal shift, run from 40 to 943 cm⁻¹, and number 189. The lowest one's kinetic energy is 51% O, 22% As and 21% Ti, and the highest one's 86% O and 12% As. With the field that a long polar wave brings, the highest frequency in any direction is 944 cm⁻¹."]}, "run_times": {"this_calculation": ["Our DFT code, r²SCAN+D4 finite-difference Γ-point phonons with their ground state (64 atoms, 12 k-points): 29 min on 16 vCPUs (Intel Xeon).", "Our DFT code, r²SCAN DFPT permittivity and Born charges with their ground state (64 atoms, 12 k-points, further k-points of its own for the field's response): 2.6 min on 16 vCPUs (Intel Xeon).", "Together these used 8.3 vCPU-hours."]}}